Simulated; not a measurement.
{"formula": "C9H16B9NO", "space_group": "P-1", "property": "effective masses", "method": {"name": "r²SCAN+rVV10 without spin–orbit coupling or phonons, as the bare bands' conductivity masses, averaged over each edge's carriers at 300 K", "program": "The DFT code and BoltzTraP2 26.3.1"}, "notes": ["A carrier's mass is the harmonic mean over directions.", "The distance to the next band is the least at one k-point, among the states within 0.1 eV of the edge.", "A density-of-states mass gives the effective density of states at 300 K, and can lie under the conductivity mass where a band isn't parabolic.", "Values are capped at 50 mₑ. A heavier mass is only rough, and the interpolation's noise can make it far too light.", "Coordinates of k are in the reciprocal axes of the conventional cell.", "The remaining notes are on the crystal's structure and ground state.", "In a crystal of molecules, the gap in r²SCAN+rVV10 was typically 35 to 45% narrower than by G₀W₀ in our tests."], "values": {"electron_mass_mₑ": 15, "electron_masses_by_direction_mₑ": {"at 14° from [1−1−1]": 7.7, "at 30° from [111]": 17, "at 12° from [01−1]": "over 50"}, "electron_density_of_states_mass_mₑ": 8.6, "effective_density_of_conduction_states_at_300_K_per_cm3": 6.3e+20, "conduction_bottom_at": "zone-boundary point k = (0.5, 0, 0)", "distance_to_the_next_conduction_band_eV": 0.03, "hole_mass_mₑ": 31, "hole_masses_by_direction_mₑ": {"at 20° from the normal to the ac plane": 14, "at 20° from [1−1−1]": "over 50", "at 11° from [101]": "over 50"}, "hole_density_of_states_mass_mₑ": 18, "effective_density_of_valence_states_at_300_K_per_cm3": 1.9e+21, "valence_top_at": "zone-boundary point k = (−0.5, 0.5, 0.5)", "distance_to_the_next_valence_band_eV": 0.0}, "structure": {"cell": {"a": 6.534, "b": 10.076, "c": 10.051, "alpha": 91.6, "beta": 92.28, "gamma": 106.9}, "sites": [["C", "2i", 0.0501, 0.3064, 0.3946], ["C", "2i", 0.1977, 0.4445, 0.3441], ["C", "2i", 0.3105, 0.2308, 0.9593], ["C", "2i", 0.32, 0.9022, 0.2426], ["C", "2i", 0.353, 0.2203, 0.7143], ["C", "2i", 0.3757, 0.8727, 0.371], ["C", "2i", 0.4098, 0.1912, 0.8436], ["C", "2i", 0.4285, 0.8721, 0.1357], ["C", "2i", 0.4594, 0.1874, 0.6074], ["H", "2i", 0.0274, 0.3082, 0.5009], ["H", "2i", 0.0149, 0.0578, 0.3671], ["H", "2i", 0.1387, 0.6043, 0.1654], ["H", "2i", 0.1183, 0.9053, 0.9246], ["H", "2i", 0.1616, 0.5165, 0.6223], ["H", "2i", 0.1929, 0.3762, 0.8771], ["H", "2i", 0.1925, 0.9494, 0.226], ["H", "2i", 0.2643, 0.6382, 0.9194], ["H", "2i", 0.2235, 0.2659, 0.6967], ["H", "2i", 0.2645, 0.527, 0.4187], ["H", "2i", 0.3639, 0.292, 0.2749], ["H", "2i", 0.2932, 0.8986, 0.455], ["H", "2i", 0.3446, 0.8209, 0.6711], ["H", "2i", 0.3854, 0.8938, 0.0355], ["H", "2i", 0.4122, 0.2071, 0.5069], ["H", "2i", 0.5021, 0.4893, 0.1948], ["B", "2i", 0.0473, 0.1661, 0.3145], ["B", "2i", 0.0511, 0.8115, 0.8447], ["B", "2i", 0.071, 0.583, 0.6829], ["B", "2i", 0.1055, 0.4868, 0.1937], ["B", "2i", 0.1251, 0.6537, 0.8477], ["B", "2i", 0.1283, 0.347, 0.0957], ["B", "2i", 0.1731, 0.7643, 0.7099], ["B", "2i", 0.2312, 0.2307, 0.1828], ["B", "2i", 0.3311, 0.4184, 0.2221], ["O", "2i", 0.3307, 0.1739, 0.0728], ["N", "2i", 0.205, 0.324, 0.96]], "relaxed_in": "r²SCAN+rVV10", "starting_structure": "a measured one from the Crystallography Open Database"}, "ground_state": {"method": "r²SCAN+rVV10", "program": "dft", "energy_above_hull_meV_per_atom": 229, "magnetic_order": "none"}, "notes_on_the_results": {"notes": ["Electrons, whose edge lies at the zone-boundary point k = (0.5, 0, 0): 7.70 mₑ at 14° from [1−1−1], 16.6 at 30° from [111] and 100 at 12° from [01−1], with a harmonic mean of 15.0. Their density-of-states mass, with all bands and valleys, is 8.59 mₑ. At the edge's own wavevector, the next band lies 0.13 eV higher. Among the states within 0.1 eV of the edge, that vertical distance falls to about 0.03 eV.", "Holes, whose edge lies at the zone-boundary point k = (−0.5, 0.5, 0.5): 13.7 mₑ at 20° from the normal to the ac plane, 67 at 20° from [1−1−1] and 110 at 11° from [101], with a harmonic mean of 31.0. Their density-of-states mass, with all bands and valleys, is 17.9 mₑ. At the edge's own wavevector, the next band lies 0.04 eV lower. Among the states within 0.1 eV of the edge, that vertical distance falls to zero.", "The remaining notes are on the crystal's structure and ground state.", "Its volume ends 7% smaller than in the measured structure from which it began. The calculation leaves out thermal and zero-point expansion."], "on_the_method": {"known_error": "We have no test on crystals of molecules or on bands as narrow as its electrons' and holes', whose masses depend strongly on the functional, and whose real carriers often hop as small polarons."}}, "run_times": {"this_property": ["r²SCAN+rVV10 single point with band energies, 4 runs (72 atoms, 16 k-points): from 11 s (bands at 46 k-points) to 68 s (bands at 320 k-points) on 16 vCPUs, summing to 2.5 min.", "BoltzTraP2, band interpolation and Boltzmann transport (72 atoms, 4 bands, 225 irreducible k-points): 2 s on 4 vCPUs (AMD EPYC).", "Together these used 40 vCPU-minutes."]}}